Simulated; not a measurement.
{"formula": "YCo4Ge", "space_group": "Cmmm", "property": "electric field gradients and quadrupole couplings", "method": {"name": "r²SCAN", "program": "dft", "known_error": "In our tests on 74 crystals, none a known magnet or with a U, 83 quadrupole couplings lay typically 10% from the measured ones, but small ones can be far off, and in four salts with nearly degenerate d orbitals Fe's Mössbauer splittings were mostly 1.6 to 3 times too large."}, "notes": ["The gradients are for atoms at rest. Vzz is the tensor's principal value of largest size. A coupling is the size of eQVzz/h, for the isotope's tabulated quadrupole moment Q (Stone, IAEA, INDC(NDS)-0833, 2021). A site's number counts its element's sites in the structure's order.", "The gradients are those of the magnetic state, whose order, uneven filling of the orbitals or slight distortion can give a site a gradient or an asymmetry that the structure's symmetry forbids. Where it makes a site's atoms differ, the largest is given. An NQR line leaves out the hyperfine field of that order, which would split it.", "The remaining notes are on the crystal's structure and ground state.", "r²SCAN puts the magnetic metals Cr, Fe and Co too low in energy beside many of their compounds, so one that has been made can seem unstable, most of all where that element is among its competing phases.", "r²SCAN can give a metal moments that are too large, or that the real one lacks, and can choose the wrong order."], "caution": "Some of these results are doubtful; see the notes after them.", "values": {"sites": {"Y": {"Vzz_1e21_V_per_m2": -9.13, "asymmetry": 0.82}, "Co1": {"Vzz_1e21_V_per_m2": 6.51, "asymmetry": 0.22, "Vzz_axis": "along b", "isotope": "59Co", "quadrupole_coupling_size_MHz": 66.1, "highest_NQR_line_MHz": 14.1}, "Co2": {"Vzz_1e21_V_per_m2": -1.95, "asymmetry": 0.43, "Vzz_axis": "along c", "isotope": "59Co", "quadrupole_coupling_size_MHz": 19.8, "highest_NQR_line_MHz": 4.16}, "Ge": {"Vzz_1e21_V_per_m2": 1.3, "asymmetry": 0.93, "isotope": "73Ge", "quadrupole_coupling_size_MHz": 6.15, "highest_NQR_line_MHz": 0.95}}}, "structure": {"cell": {"a": 4.893, "b": 8.897, "c": 3.987}, "sites": [["Y", "2a", 0, 0, 0], ["Co", "4f", 0.25, 0.25, 0.5], ["Co", "4i", 0, 0.3145, 0], ["Ge", "2c", 0.5, 0, 0.5]], "relaxed_in": "r²SCAN", "starting_structure": "a calculated one from the Alexandria database"}, "ground_state": {"method": "r²SCAN", "program": "dft", "energy_above_hull_meV_per_atom": 95, "magnetic_order": "antiferromagnetic"}, "notes_on_the_results": {"notes": ["By Löwdin's projections, Co1's d orbitals hold 7.71 electrons, and dxy + dx²−y² − (dxz + dyz)/2 − dz² is +0.07, with z along the axis of Vzz; Co2's d orbitals hold 7.76 electrons, and dxy + dx²−y² − (dxz + dyz)/2 − dz² is +0.04, with z along the axis of Vzz. These counts move charge from anions to cations, so they compare only between sites with like neighbours, and to about 0.03 electron. A positive imbalance makes Vzz more positive, but uneven p orbitals, which aren't counted, often outweigh it.", "At Y and Ge, a coarser mesh of k-points may change the gradient by up to a quarter, or by 0.04 × 10²¹ V/m² where it is small.", "Where the asymmetry is near 1, Vzz's sign and axis say little."]}, "run_times": {"this_property": ["r²SCAN single point with electric field gradients, 2 runs (12 atoms, spin-polarised): 48 s (504 k-points) and 51 s (990 k-points) on 16 vCPUs (Intel Xeon).", "r²SCAN single point (12 atoms, 504 k-points, spin-polarised): 40 s on 16 vCPUs (Intel Xeon).", "Together these used 37 vCPU-minutes."]}}